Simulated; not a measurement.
{"material": "amorphous SiO₂/largely crystalline HfO₂ with an oxide layer of 50% Ca and 50% Sc", "family": "dipole layers between amorphous silica and largely crystalline hafnia", "design": {"dopant": "Sc", "codopant": "Ca", "share": 50}, "added_cations_1e14_per_cm2": {"Ca": 3.63, "Sc": 3.63}, "method": "Learned potentials made this structure. NEP89 quenched the two films, and PET-MAD relaxed them, and then, with every mass set to 25 u, melted the middle of the stack at 5000 K, held it at 3200 K for 4.5 ps, cooled it to 1400 K in 9 ps and then to 100 K, and relaxed it. r²SCAN at 500 eV (PAW, Γ point, dipole correction) then relaxed it for up to 12 steps, towards 0.12 eV/Å. Atoms tagged 0 stayed where the potentials put them, and those tagged 2 moved as one body. The undoped stacks' and crystalline oxides' values were calculated beforehand in the DFT code, with the same PAW files. A threshold shift is the vacuum step of a blank, which is the same stack with a layer of HfO₂, less this stack's.", "check_against_measurements": "This method missed its check: for six elements, differences between mean shifts were 0.32 V off, where 0.25 was allowed and predicting no change gives 0.44. That supports a large change's direction, and not its size. The other quantities are unchecked. No measured shift was compared for Ca. Measured with Sc alone, in other stacks: −0.05 V for a whole film of its oxide, with fixed charge taken out (Adachi et al., ECS Transactions 11(4), 157, 2007).", "limits": "There is no silicon channel, gate metal or fixed charge, and the layer was put at the interface by hand. The potentials have no explicit long-range electrostatics. PET-MAD's energies favour large dipoles more than r²SCAN's do, so it probably exaggerates differences between layers. The slab's free faces can set its gap. The melt's height is fixed by an assumed volume for each oxide, which the added thickness mostly repeats.", "note": "This is one small glass. Its step scatters from glass to glass by 0.6 to 1.2 V, depending on the layer, so only the mean of many is a prediction. A state's shares are as the DFT code divides it among the atoms, and another division would give other shares.", "zero_of_the_shifts": "The blank only adds HfO₂ to HfO₂, which should shift nothing, yet its vacuum step lies 0.26 ± 0.05 V from that of the stack with no layer, for an unknown cause. So the zero of these shifts is unsure by about that much, and those from the blank were mostly more negative than the measured ones.", "threshold_shift_of_all_cells_V": {"mean": -0.496, "standard_error": 0.076, "cells": 128, "mean_from_the_stack_with_no_layer": -0.231}, "r2SCAN": {"vacuum_step_hafnia_less_silica_eV": -1.787, "slab_gap_eV": 4.444, "highest_filled_state_shares": {"Si": 0.0, "O": 0.94, "Hf": 0.05, "Ca": 0.01, "Sc": 0.0}, "lowest_empty_state_shares": {"Si": 0.0, "O": 0.39, "Hf": 0.6, "Ca": 0.0, "Sc": 0.0}, "threshold_shift_V": 0.394, "largest_force_left_eV_per_angstrom": 0.103, "dopants": {"Ca": {"effective_coordination_number": 5.05, "oxygen_bond_angstrom": 2.342, "share_of_its_oxygens_on_Si": 0.42, "share_of_its_oxygens_on_Hf": 0.58}, "Sc": {"effective_coordination_number": 4.99, "oxygen_bond_angstrom": 2.055, "share_of_its_oxygens_on_Si": 0.48, "share_of_its_oxygens_on_Hf": 0.62}}, "Si_O_Si_bridges": 42, "oxygens_on_one_Si": 12, "O_O_bonds": 0}, "structure_from_the_learned_potentials": {"cell_angstrom": [10.5, 10.5, 29.0], "elements": "Si O O O O O O O O O Si Si O Si O O O O O Si O O Si Si Si O O Si O O O O O Si Si Si Si O O O Si O Si O O Si O Si O O O O O O O Si Si O O Si O Si Si O O Si O O O O O Si Hf Hf O Hf Hf O O O Hf O Hf O O O O O O O O O O O Hf Hf O O O O O O O O O O O Hf O O O Hf O Hf Hf O Hf O O Hf O Hf Hf O O Hf O O Hf O O Hf Hf O Hf O O O Hf O Hf O O Hf Ca O O O Ca O Sc O O O Sc O Ca Sc Ca Sc O O", "tags": "010010000000111110100001100110100011110101010110101010110010011000011110111212122212222222211122112221121221121212111212122211122111212111121221111111111111111111", "positions_angstrom": [[1.001, 0.464, 6.46], [0.256, 9.429, 10.66], [0.733, 9.462, 5.834], [10.414, 1.648, 6.119], [2.46, 8.594, 11.75], [9.079, 9.995, 8.798], [3.467, 5.588, 7.673], [7.79, 6.24, 5.472], [2.524, 7.428, 5.847], [0.857, 7.606, 7.785], [3.625, 1.691, 6.924], [9.263, 5.832, 6.055], [8.275, 10.263, 14.137], [3.321, 9.955, 11.56], [6.644, 1.664, 13.289], [7.206, 4.417, 12.289], [7.971, 6.825, 11.497], [1.061, 4.887, 8.022], [0.652, 9.376, 13.547], [0.24, 6.236, 8.415], [2.949, 3.075, 7.411], [9.174, 3.035, 8.152], [0.988, 7.881, 6.183], [8.185, 5.264, 11.307], [2.898, 4.191, 11.41], [4.939, 6.402, 5.524], [7.831, 2.153, 6.094], [1.147, 1.589, 11.387], [0.255, 6.341, 9.995], [4.55, 7.909, 7.604], [4.898, 1.884, 10.357], [6.599, 3.22, 8.152], [0.977, 0.293, 8.066], [2.572, 4.368, 8.285], [6.863, 0.522, 14.426], [0.017, 10.499, 9.392], [0.464, 5.931, 11.532], [7.339, 9.124, 10.681], [10.41, 6.859, 5.462], [5.813, 7.644, 12.591], [3.802, 6.824, 6.639], [7.687, 2.516, 10.495], [9.294, 2.764, 6.528], [8.066, 4.887, 9.746], [5.089, 1.95, 6.256], [6.613, 7.754, 11.228], [3.038, 4.266, 9.805], [7.906, 3.385, 9.129], [0.238, 1.357, 12.679], [3.947, 0.714, 8.157], [3.65, 0.013, 13.065], [9.305, 6.053, 7.679], [0.079, 1.466, 10.147], [6.349, 5.993, 7.634], [1.958, 5.453, 11.891], [3.948, 10.15, 14.6], [7.565, 9.588, 9.128], [6.233, 4.165, 5.697], [0.187, 7.287, 12.34], [6.339, 5.727, 6.027], [6.504, 0.295, 8.902], [4.97, 0.583, 9.427], [0.852, 8.747, 12.056], [2.498, 0.951, 6.012], [7.126, 8.416, 8.109], [6.422, 2.822, 6.565], [9.533, 4.225, 5.803], [9.731, 4.87, 11.853], [5.769, 7.148, 9.945], [4.318, 4.12, 12.179], [4.497, 9.847, 10.454], [5.906, 7.376, 8.339], [1.745, 3.073, 19.314], [8.814, 3.018, 19.365], [6.879, 1.213, 15.953], [8.803, 7.086, 23.109], [7.259, 0.044, 17.85], [1.799, 8.34, 21.524], [5.163, 9.826, 17.795], [1.802, 0.366, 21.719], [3.552, 9.752, 22.008], [5.302, 8.34, 21.526], [6.831, 5.589, 17.161], [0.055, 5.936, 23.532], [3.552, 3.129, 23.479], [8.802, 5.614, 21.723], [0.052, 8.376, 23.481], [5.3, 3.09, 21.523], [7.048, 3.128, 23.479], [7.051, 8.379, 23.484], [3.553, 0.689, 23.533], [3.509, 9.633, 19.801], [3.544, 4.27, 19.915], [0.246, 10.136, 16.099], [3.552, 4.501, 22.008], [0.052, 9.751, 22.011], [8.596, 4.158, 17.6], [9.41, 2.415, 14.729], [0.053, 3.128, 23.477], [7.051, 0.689, 23.538], [1.802, 3.091, 21.523], [5.307, 7.089, 17.809], [1.671, 1.622, 17.815], [3.553, 5.938, 23.535], [5.594, 9.96, 14.581], [8.801, 8.34, 21.526], [5.304, 0.365, 21.719], [0.098, 0.347, 18.221], [6.934, 4.27, 15.56], [5.301, 5.615, 21.72], [5.263, 4.469, 17.86], [7.052, 9.751, 22.013], [6.563, 6.772, 15.487], [1.804, 7.086, 23.106], [5.388, 3.175, 19.425], [10.461, 1.774, 19.646], [8.137, 2.821, 16.104], [8.801, 0.364, 21.724], [1.939, 4.42, 17.889], [5.303, 1.836, 23.107], [8.132, 6.731, 18.234], [8.802, 1.837, 23.108], [5.301, 7.086, 23.109], [7.05, 5.94, 23.533], [3.858, 1.889, 19.042], [3.367, 0.46, 17.804], [6.987, 9.258, 19.722], [0.053, 0.689, 23.534], [1.803, 1.838, 23.106], [10.475, 4.236, 19.79], [0.21, 9.551, 19.897], [5.082, 8.397, 19.401], [7.05, 4.502, 22.008], [8.916, 1.528, 17.632], [0.053, 4.502, 22.007], [7.248, 9.124, 16.437], [7.128, 4.226, 19.935], [0.155, 7.041, 19.397], [8.946, 8.065, 19.438], [1.805, 5.616, 21.716], [1.835, 8.129, 19.398], [3.548, 8.38, 23.478], [8.801, 3.09, 21.524], [1.428, 8.444, 16.022], [8.58, 8.084, 14.983], [6.812, 1.783, 18.988], [3.534, 0.683, 15.772], [3.428, 8.685, 15.174], [5.762, 5.627, 13.6], [1.852, 2.992, 11.66], [5.53, 8.34, 16.152], [3.54, 7.044, 19.737], [8.994, 9.543, 18.132], [1.839, 9.54, 17.848], [3.514, 5.619, 18.284], [2.319, 0.575, 10.982], [8.889, 2.637, 12.5], [10.185, 0.478, 14.385], [0.052, 5.652, 17.654], [5.922, 2.764, 11.692], [2.164, 7.13, 17.479], [10.462, 7.206, 15.839]]}, "structure_after_r2SCAN": {"cell_angstrom": [10.5, 10.5, 29.0], "elements": "Si O O O O O O O O O Si Si O Si O O O O O Si O O Si Si Si O O Si O O O O O Si Si Si Si O O O Si O Si O O Si O Si O O O O O O O Si Si O O Si O Si Si O O Si O O O O O Si Hf Hf O Hf Hf O O O Hf O Hf O O O O O O O O O O O Hf Hf O O O O O O O O O O O Hf O O O Hf O Hf Hf O Hf O O Hf O Hf Hf O O Hf O O Hf O O Hf Hf O Hf O O O Hf O Hf O O Hf Ca O O O Ca O Sc O O O Sc O Ca Sc Ca Sc O O", "tags": "010010000000111110100001100110100011110101010110101010110010011000011110111212122212222222211122112221121221121212111212122211122111212111121221111111111111111111", "positions_angstrom": [[1.001, 0.464, 6.46], [0.229, 9.496, 10.681], [0.733, 9.462, 5.834], [10.414, 1.648, 6.119], [2.463, 8.676, 11.712], [9.079, 9.995, 8.798], [3.467, 5.588, 7.673], [7.79, 6.24, 5.472], [2.524, 7.428, 5.847], [0.857, 7.606, 7.785], [3.625, 1.691, 6.924], [9.263, 5.832, 6.055], [8.263, 10.384, 13.895], [3.301, 10.039, 11.443], [6.645, 1.789, 13.119], [7.208, 4.466, 12.219], [8.009, 6.876, 11.464], [1.061, 4.887, 8.022], [0.699, 9.42, 13.556], [0.24, 6.236, 8.415], [2.949, 3.075, 7.411], [9.174, 3.035, 8.152], [0.988, 7.881, 6.183], [8.206, 5.312, 11.277], [2.894, 4.237, 11.4], [4.939, 6.402, 5.524], [7.831, 2.153, 6.094], [1.184, 1.634, 11.269], [0.253, 6.384, 9.992], [4.55, 7.909, 7.604], [4.87, 1.906, 10.317], [6.599, 3.22, 8.152], [0.977, 0.293, 8.066], [2.572, 4.368, 8.285], [6.86, 0.638, 14.226], [0.004, 10.533, 9.379], [0.466, 5.984, 11.527], [7.344, 9.151, 10.684], [10.41, 6.859, 5.462], [5.849, 7.675, 12.585], [3.802, 6.824, 6.639], [7.654, 2.498, 10.448], [9.294, 2.764, 6.528], [8.095, 4.888, 9.732], [5.089, 1.95, 6.256], [6.627, 7.779, 11.215], [3.039, 4.286, 9.801], [7.906, 3.385, 9.129], [0.29, 1.344, 12.553], [3.947, 0.714, 8.157], [3.576, 0.226, 12.899], [9.305, 6.053, 7.679], [0.051, 1.535, 10.081], [6.349, 5.993, 7.634], [1.951, 5.489, 11.887], [3.932, 10.362, 14.42], [7.565, 9.588, 9.128], [6.233, 4.165, 5.697], [0.206, 7.348, 12.332], [6.339, 5.727, 6.027], [6.504, 0.295, 8.902], [4.981, 0.6, 9.405], [0.866, 8.809, 12.044], [2.498, 0.951, 6.012], [7.126, 8.416, 8.109], [6.422, 2.822, 6.565], [9.533, 4.225, 5.803], [9.741, 4.922, 11.848], [5.785, 7.146, 9.947], [4.312, 4.192, 12.159], [4.516, 9.851, 10.407], [5.906, 7.376, 8.339], [1.762, 3.302, 19.023], [8.83, 3.278, 19.084], [6.881, 1.367, 15.722], [8.795, 7.35, 22.812], [7.24, 0.229, 17.582], [1.791, 8.604, 21.228], [5.149, 10.004, 17.511], [1.794, 0.629, 21.422], [3.544, 10.016, 21.712], [5.293, 8.604, 21.23], [6.824, 5.758, 16.974], [0.047, 6.2, 23.236], [3.543, 3.393, 23.183], [8.794, 5.877, 21.426], [0.044, 8.64, 23.184], [5.292, 3.353, 21.226], [7.04, 3.392, 23.182], [7.043, 8.642, 23.187], [3.545, 0.953, 23.236], [3.511, 9.881, 19.514], [3.529, 4.531, 19.628], [0.228, 10.375, 15.929], [3.544, 4.765, 21.711], [0.044, 10.015, 21.714], [8.608, 4.394, 17.307], [9.376, 2.544, 14.512], [0.044, 3.392, 23.181], [7.043, 0.953, 23.241], [1.794, 3.355, 21.226], [5.301, 7.274, 17.57], [1.67, 1.834, 17.562], [3.544, 6.202, 23.239], [5.568, 10.116, 14.346], [8.793, 8.604, 21.23], [5.296, 0.628, 21.422], [0.086, 0.587, 17.982], [6.865, 4.412, 15.349], [5.293, 5.879, 21.423], [5.202, 4.666, 17.564], [7.043, 10.015, 21.716], [6.585, 6.914, 15.31], [1.795, 7.349, 22.81], [5.361, 3.396, 19.133], [10.466, 2.035, 19.393], [8.11, 3.0, 15.867], [8.793, 0.628, 21.427], [1.934, 4.628, 17.596], [5.294, 2.1, 22.81], [8.082, 6.949, 18.041], [8.794, 2.1, 22.811], [5.293, 7.35, 22.812], [7.042, 6.203, 23.236], [3.806, 2.126, 18.82], [3.361, 0.668, 17.585], [6.974, 9.504, 19.448], [0.044, 0.952, 23.237], [1.795, 2.102, 22.81], [10.46, 4.501, 19.493], [0.212, 9.798, 19.623], [5.072, 8.617, 19.12], [7.042, 4.766, 21.711], [8.9, 1.762, 17.407], [0.045, 4.765, 21.711], [7.242, 9.304, 16.16], [7.107, 4.475, 19.616], [0.144, 7.295, 19.102], [8.933, 8.3, 19.16], [1.796, 5.88, 21.42], [1.824, 8.36, 19.107], [3.54, 8.643, 23.182], [8.793, 3.354, 21.228], [1.362, 8.674, 15.74], [8.499, 8.168, 14.654], [6.746, 2.013, 18.645], [3.566, 0.927, 15.564], [3.414, 8.906, 14.991], [5.755, 5.624, 13.564], [1.884, 3.01, 11.649], [5.52, 8.504, 15.894], [3.52, 7.289, 19.467], [8.988, 9.769, 17.862], [1.844, 9.762, 17.578], [3.493, 5.86, 17.996], [2.308, 0.611, 10.758], [8.911, 2.62, 12.295], [10.14, 0.623, 14.245], [0.052, 5.882, 17.383], [5.886, 2.864, 11.601], [2.151, 7.341, 17.194], [10.375, 7.456, 15.648]]}, "run_times": ["melt and quench of 2 cells with the learned potential PET-MAD, 64 runs (162 atoms): 2,606 to 8,072 s each on 4 vCPUs (AMD EPYC, Intel Xeon).", "r²SCAN relaxation, 128 runs (162 atoms): 84 to 991 s each on 16 vCPUs (AMD EPYC, Intel Xeon).", "HSE06 single point, 4 runs (162 atoms): 425 to 813 s each on 16 vCPUs (AMD EPYC, Intel Xeon)."]}